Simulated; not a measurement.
{"formula": "KInGa2I4", "space_group": "P2/m", "property": "refractive index and optical absorption", "method": {"name": "r²SCAN+rVV10 by independent particles, moved to HSE06's gap, without excitons, local fields, phonons or spin–orbit coupling", "program": "dft", "known_error": "In our tests on 54 crystals with direct gaps over 1.2 eV, it missed the refractive index measured below the gap by 3% on average, while Abbe numbers were about a quarter too high, and absorption near the edge was often only half the measured."}, "notes": ["If p, d or f levels of I form a band edge, spin–orbit coupling mixes them, which can shrink the spread between polarisations.", "The onsets share the error of HSE06's gap. In our tests on 31 oxides and halides of Zn, Cd, Ga, In, Ge, Sn or Sb, HSE06's gap was nearly always narrower than the measured one, by 0.55 eV on average.", "Coordinates of k are in the reciprocal axes of the conventional cell.", "The remaining notes are on the crystal's structure and ground state.", "The gap of a halide in r²SCAN+rVV10 is typically 25 to 35% too narrow, by our tests."], "caution": "Some of these results are doubtful; see the notes after them.", "values": {"refractive_index_at_long_wavelengths": 2.46, "electronic_permittivity": 6.06, "refractive_index_at_589_nm": 2.81, "refractive_index_at_589_nm_by_polarisation": {"along b": 2.8, "at 35° from c": 2.8, "at 16° from a": 2.83}, "birefringence_at_long_wavelengths": 0.008, "birefringence_at_589_nm": 0.034, "abbe_number": null, "onset_of_direct_absorption_at_1_per_μm_eV": 2.08, "onset_above_band_gap_eV": 0.19, "onset_of_direct_absorption_at_10_per_μm_eV": 2.87, "direct_absorption_at_589_nm_per_μm": 1.1, "efficiency_of_an_ideal_solar_cell_0.5_μm_thick_by_direct_absorption_percent": 20.0}, "structure": {"cell": {"a": 8.216, "b": 4.74, "c": 8.307, "beta": 109.22}, "sites": [["K", "1a", 0, 0, 0], ["In", "1e", 0.5, 0.5, 0], ["Ga", "1f", 0, 0.5, 0.5], ["Ga", "1g", 0.5, 0, 0.5], ["I", "2m", 0.2444, 0, 0.7332], ["I", "2n", 0.2558, 0.5, 0.2671]], "relaxed_in": "r²SCAN+rVV10", "starting_structure": "a calculated one from the Alexandria database"}, "ground_state": {"method": "r²SCAN+rVV10", "program": "dft", "energy_above_hull_meV_per_atom": 118, "magnetic_order": "none"}, "notes_on_the_results": {"notes": ["Every transition is moved up by 0.33 eV, which makes the least direct gap 1.90 eV, as in HSE06. That is also its band gap, to within 0.02 eV.", "The transition across r²SCAN+rVV10's least direct gap, at the zone-boundary point k = (0.5, 0.5, −0.5), is allowed: its Kane energy 2|p|²/m is 1.34 eV, as a mean over polarisations.", "Some polarisation reaches 1 per μm at 1.97 eV, and at 2.18 eV all of them do, a spread of 0.21 eV. The first polarisation lies along b and the last at 35° from c, 90° apart.", "Up to 9 eV, the mean ε₂, smoothed by 0.1 eV, has peaks of 12 at 4.9 eV and 4.4 at 7.3 eV.", "Light of 589 nm lies above the direct gap, so the index there is the real part of a complex one, which we haven't tested and which can change fast with the wavelength. The mean index rises by 0.2510 from 656 to 486 nm, for an Abbe number of 7.2, which doesn't count, since the crystal absorbs at or near those wavelengths.", "Sunlight (AM1.5G) offers 17.3 mA/cm² above the band gap of 1.89 eV, of which a film 500 nm thick on a mirror, with no reflection at its front, absorbs 13.7. With only the radiative loss of a perfect absorber with that gap, a film's efficiency would be 20.0%.", "Spin–orbit coupling, which is left out, narrows the least direct gap by 0.07 eV, and may move the onsets by as much."]}, "run_times": {"this_property": ["HSE06 single point with band energies (8 atoms, 45 k-points, bands at 3 k-points): 13 s on 16 vCPUs (Intel Xeon).", "r²SCAN+rVV10 single point with independent-particle optics (8 atoms, 54 k-points, 110 bands, k·p interpolation between the k-points): 98 s on 4 vCPUs (Intel Xeon).", "r²SCAN+rVV10 single point with independent-particle optics (8 atoms, 54 k-points, 1 k-point for the optics, 18 empty bands): 33 s on 4 vCPUs (Intel Xeon).", "Together these used 12 vCPU-minutes."]}}